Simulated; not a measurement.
{"formula": "Te", "space_group": "R-3", "property": "point defect", "of": {"defect": "Sb on Te's site"}, "method": {"name": "r²SCAN+rVV10 supercell at one k-point, searched from several starting structures in PBEsol, corrected for its size, and set against HSE06's band edges", "program": "VASP 6.6.1, with our DFT code for the band edges and the permittivity, and pydefect 0.10.1 for the correction", "known_error": "Twenty-four acceptors' levels were 0.26 eV from measured ones on average, and mostly too deep; formation energies were 0.5 eV off for Schottky and Frenkel pairs, nearly all in halides, and a like calculation of neutral oxygen vacancies was 0.8 eV off."}, "notes": ["Charges from +1 to −1 were calculated, in a supercell of 48 atoms whose images lie 12.2 Å apart. There, at one mean-value k-point, away from Γ, VASP relaxed ten defect structures with PBEsol, and then, with r²SCAN+rVV10, the best at each charge that the defect held. A relaxation stops, often at its first step in the second functional, once it is predicted to gain under 4 meV more in the first or 8 meV in the second, and that gain is counted. One that runs out of steps may have up to 50 meV left. The size correction (after Kumagai and Oba) uses a static permittivity of 20 to 68 by axis.", "The remaining notes are on the crystal's structure and ground state.", "Without spin–orbit coupling, a narrow gap in r²SCAN+rVV10 of a compound of Sb, Te, Hg or Tl can be too wide as well as too narrow."], "caution": "Some of these results are doubtful; see the notes after them.", "values": {"host_band_gap_eV": 0.89, "stable_charges": [1, -1], "further_charges_may_be_stable": true, "transition_levels": [{"charges": "+1/-1", "above_valence_band_eV": null, "below_conduction_band_eV": null}], "formation_energy_with_fermi_level_at_valence_band_top_eV": {"+1": null, "-1": 0.77}, "formation_energy_with_fermi_level_in_mid_gap_eV": 0.32, "growth_for_these_energies": {"favours_the_defect": "most", "chemical_potentials_from_elements_at_0_K_eV": {"Sb": -0.36, "Te": 0.02}, "in_equilibrium_with": ["solid Sb₂Te₃ from the Materials Project"]}}, "structure": {"cell": {"a": 12.228, "c": 4.813}, "sites": [["Te", "18f", 0.0377, 0.2191, 0.1476]], "relaxed_in": "r²SCAN+rVV10", "starting_structure": "a calculated one from the Alexandria database"}, "ground_state": {"method": "r²SCAN+rVV10", "program": "our DFT code", "energy_above_hull_meV_per_atom": 27, "magnetic_order": "none"}, "notes_on_the_results": {"notes": ["Aligned by the mean electrostatic potential, HSE06's valence-band top lies 0.19 eV below r²SCAN+rVV10's, and its conduction-band bottom 0.13 eV above r²SCAN+rVV10's, whose gap is 0.58 eV with the supercell's settings. These values leave out spin–orbit coupling, which narrows the ground state's gap by 0.02 eV. Unless it is said below, a deep level stays put while those edges move, so its depth changes by that edge's shift.", "A charge between +1 and −1 may be stable too.", "At a charge of −1, it has 5 Te at 2.85 to 3.40 Å, where Te had 5 Te at 2.86 to 3.48 Å. At a charge of +1, it has 5 Te at 2.83 to 3.46 Å, where Te had 5 Te at 2.86 to 3.48 Å (of which 1 Te is now 4.15 Å away), and lies 0.9 Å off the site.", "This form of Te lies 0.02 eV per atom above the element's lowest. Its atoms come from and go to the crystal itself, so that is their chemical potential, in any competing compound too.", "With the Fermi level less than 0.12 eV below the conduction-band bottom its energy is below zero, so it would form until it had pushed the Fermi level back.", "The level (+1/−1) lies so near the valence-band top that the charge +1 may not be stable. Only the nearest neighbours are listed, so longer bonds may be left out.", "With two or more holes, this defect may have a lower structure than the search found, since the atoms around it can then bond or move in more ways than were tried. So the values that this is likeliest to change aren't given, and the others are for the structures that were found.", "The remaining notes are on the crystal's structure and ground state.", "The crystal lies 27 meV per atom above another structure of this formula, a measured one (COD 9008580) in space group P3_221, whose strongest bonds, judged by their lengths, form chains."]}, "run_times": {"this_property": ["Our DFT code, r²SCAN single point, 2 runs (6 atoms): 6 s (54 k-points) and 9 s (200 k-points) on 4 vCPUs (AMD EPYC).", "Our DFT code, r²SCAN single point with band energies, 6 runs (6 atoms, 112 k-points): from 7 s (bands at 23 k-points) to 18 s (bands at 135 k-points) on 4 vCPUs (AMD EPYC), summing to 63 s.", "Our DFT code, HSE06 single point with band energies (6 atoms, 112 k-points, bands at 12 k-points): 2.9 min on 16 vCPUs (AMD EPYC).", "Our DFT code, r²SCAN single point with band energies (6 atoms, 112 k-points, bands at 4 k-points): 7 s on 4 vCPUs (AMD EPYC).", "Our DFT code, r²SCAN DFPT Γ-point phonons, permittivity and Born charges with their ground state (6 atoms, 200 k-points, 2,048-point k-mesh for the density and further k-points of its own for the field's response): 2.1 min on 16 vCPUs (AMD EPYC).", "pydefect, finite-size charge corrections, 9 runs: 2 s each on 4 vCPUs (Intel Xeon), summing to 18 s.", "Its runs, timed or not, include those on the perfect crystal, and any on an element, but not those behind its hull of competing phases."]}}